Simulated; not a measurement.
{"material": "amorphous Sb₃₉As₁₈Te₄₃", "family": "selector and phase-change alloys", "design": {"base": "Te", "second": "As", "second_percent": 18, "third": "Sb", "third_percent": 39, "fourth": null, "fourth_percent": 0}, "nominal_atomic_percent": {"As": 18.0, "Sb": 39.0, "Te": 43.0}, "method": "One cell of this glass, which learned potentials quenched from the melt and DFT then relaxed. One cell's values scatter about the glass's. The melts were cooled under a load, which was chosen to bring six trial glasses near their measured densities. So fast a quench leaves more disorder than a real glass has, and the composition may really crystallise or unmix. VASP then calculated the cells in r²SCAN+rVV10 at one k-point, without spin. A cell counts as relaxed if no force is over 0.15 eV/Å. A learned potential proposes how the ions follow a strain or a field, and directions in which it slides are pinned. That can leave one cell's modulus a fifth too high. The moduli are Voigt's averages, an upper bound. Neighbours are counted within 0.4 Å of the sum of their covalent radii but not across four-membered rings, and their means are over the atoms. The mean bond length averages each kind of bond's median. The formation energy is from the elements' crystals and molecules, whose runs had their own cutoff and k-meshes, with no correction. The electrons' responses are plain r²SCAN's. The spectrum is of independent electrons on a finer mesh, with the empty bands raised by HSE06's shift. Tauc's line is fitted where α is 100,000 to 400,000 per cm. The index is at 1550 nm, from that spectrum alone. The index leaves out the defects' absorption, below the Tauc gap or under 0.25 eV in r²SCAN. A nearly gapless cell's index can be a fifth from the others'.", "check_against_measurements": {"summary": "Against measurements on chalcogenide films and glasses, this method's mean error, and its root-mean-square error in a change, were: density 3% low and 4% (32 cases, and 1 with no value); Young's modulus 14% low and 20% (32 cases); index 7% high and 11% (18 cases); dielectric constant κ 4% high and 24% (8 cases, and 2 with no value); Tauc gap 22% low and 29% (27 cases). Over amorphous materials of all sorts, they were 1% high and 2% for 50 bond lengths, and 1% high and 13% for 53 coordination numbers. Between like materials the Tauc gap did no better than predicting no change. There were too few cases to judge dielectric constant κ. No formation energy or thermal conductivity was compared.", "properties": {"density": {"bar": "met", "least_change_taken_as_resolved": "10%"}, "Young's modulus": {"bar": "missed, with an error in a change of 20%, against a bar of 13% and 44% for predicting no change", "least_change_taken_as_resolved": "22%"}, "refractive index": {"bar": "missed, with an error in a change of 11%, against a bar of 3.5% and 22% for predicting no change", "least_change_taken_as_resolved": "13%"}, "mean bond length": {"bar": "missed, with an error in a change of 2.7% among films, against a bar of 2% and 22% for predicting no change", "least_change_taken_as_resolved": "4%"}, "mean coordination number": {"bar": "missed, with an error in a change of 13% (15% among films), against a bar of 10% and 69% for predicting no change", "least_change_taken_as_resolved": "17%"}}, "failed": {"Tauc gap, between like materials": "an error in a change of 29%, against a bar of 9% and 24% for predicting no change"}}, "atoms_in_the_cell": {"As": 18, "Sb": 38, "Te": 42}, "density_g_per_cm3": 5.762, "youngs_modulus_gpa": 22.153, "mean_coordination": 2.735, "mean_bond_length_angstrom": 2.801, "formation_energy_ev_per_atom": 0.045, "refractive_index": 4.854, "tauc_gap_ev": 0.658, "bulk_modulus_gpa": 17.798, "shear_modulus_gpa": 8.57, "hse06_gap_between_levels_at_gamma_ev": 0.335, "failures": ["It gave no response to a field. Its gap in r²SCAN is under 0.25 eV, which is too narrow for a finite field."], "structure_from_the_learned_potential": {"cubic_cell_side_angstrom": 14.584, "positions_angstrom": {"As": [[6.906, 6.323, 8.737], [0.669, 11.14, 3.871], [7.79, 11.516, 1.319], [0.927, 3.823, 4.544], [9.561, 14.541, 2.842], [9.641, 8.712, 9.363], [12.252, 11.461, 8.747], [9.981, 14.313, 9.072], [12.348, 0.113, 9.381], [0.638, 10.076, 7.217], [4.014, 5.724, 3.645], [13.106, 4.927, 0.53], [9.922, 11.876, 9.445], [5.471, 4.342, 12.119], [9.564, 1.608, 1.035], [13.814, 11.509, 5.817], [13.047, 2.615, 1.332], [5.78, 9.361, 3.432]], "Sb": [[10.32, 11.765, 12.073], [2.293, 1.975, 3.22], [8.253, 8.758, 14.314], [6.808, 13.918, 2.444], [1.3, 5.949, 3.02], [1.504, 5.921, 11.869], [1.913, 6.002, 7.536], [2.315, 9.387, 10.36], [8.562, 9.724, 7.067], [2.058, 13.673, 13.424], [3.113, 10.938, 6.571], [12.31, 2.781, 8.46], [0.099, 13.854, 6.835], [10.03, 5.892, 6.119], [4.83, 10.343, 1.07], [8.31, 10.389, 3.678], [2.101, 2.054, 10.19], [3.326, 8.647, 4.603], [12.251, 4.616, 10.789], [13.543, 11.235, 14.438], [10.51, 5.298, 0.055], [8.366, 1.821, 4.823], [7.629, 14.328, 6.679], [13.474, 9.856, 2.396], [3.396, 12.04, 9.549], [6.681, 9.013, 10.483], [4.544, 3.499, 2.162], [6.616, 6.819, 3.063], [6.154, 3.776, 8.157], [12.476, 8.238, 11.788], [10.234, 12.633, 1.023], [5.78, 0.508, 11.156], [12.94, 3.369, 3.945], [1.004, 2.225, 0.654], [9.551, 6.079, 8.962], [0.937, 13.626, 2.991], [12.101, 8.816, 8.285], [7.27, 4.703, 14.085]], "Te": [[4.345, 0.684, 8.726], [11.077, 8.934, 14.287], [3.505, 4.673, 9.609], [0.432, 8.03, 5.527], [2.655, 13.697, 5.648], [9.349, 7.828, 2.631], [14.54, 3.498, 12.112], [12.786, 6.115, 2.865], [13.686, 13.916, 0.685], [7.596, 10.905, 12.449], [2.486, 8.893, 1.897], [2.111, 4.841, 0.501], [4.04, 4.658, 5.978], [12.703, 5.297, 6.708], [11.35, 11.482, 3.343], [3.906, 12.926, 1.766], [6.136, 11.433, 8.903], [8.983, 3.128, 7.323], [4.457, 12.69, 12.236], [1.638, 10.896, 13.589], [10.956, 8.718, 5.705], [7.386, 3.255, 10.693], [6.336, 12.506, 5.006], [10.524, 3.239, 12.715], [4.161, 2.13, 12.884], [9.524, 3.872, 2.406], [0.506, 2.639, 7.868], [13.511, 10.825, 10.965], [9.53, 14.464, 12.447], [4.379, 8.545, 12.085], [6.883, 7.51, 6.395], [5.596, 1.875, 4.354], [14.553, 7.746, 13.617], [8.236, 6.758, 12.193], [5.468, 6.685, 0.497], [13.349, 0.242, 4.517], [0.793, 13.912, 10.856], [14.49, 6.736, 9.703], [3.673, 8.21, 8.14], [12.358, 14.527, 11.965], [10.37, 13.672, 6.5], [7.074, 1.46, 0.13]]}}, "structure_relaxed_by_dft": {"cubic_cell_side_angstrom": 14.838, "positions_angstrom": {"As": [[6.987, 6.479, 8.848], [0.667, 11.208, 3.909], [7.955, 11.781, 1.291], [0.938, 3.682, 4.69], [9.734, 0.068, 2.802], [9.77, 8.829, 9.403], [12.381, 11.647, 8.865], [10.174, 14.617, 9.233], [12.562, 0.128, 9.667], [0.809, 10.328, 7.322], [4.184, 5.724, 3.798], [13.36, 5.098, 0.601], [10.075, 12.166, 9.602], [5.645, 4.407, 12.3], [9.543, 1.714, 1.001], [14.105, 11.605, 5.896], [13.267, 2.729, 1.286], [5.972, 9.389, 3.425]], "Sb": [[10.554, 12.132, 12.231], [2.235, 1.903, 3.231], [8.383, 8.871, 14.436], [6.95, 14.012, 2.546], [1.428, 5.866, 3.261], [1.487, 6.108, 11.984], [2.009, 6.314, 7.806], [2.478, 9.667, 10.613], [8.715, 9.857, 7.111], [2.058, 13.948, 13.722], [3.281, 11.131, 6.584], [12.525, 2.75, 8.728], [14.817, 14.033, 6.856], [10.195, 5.959, 6.168], [4.926, 10.281, 1.079], [8.508, 10.522, 3.602], [2.069, 2.174, 10.42], [3.525, 8.724, 4.658], [12.472, 4.683, 11.008], [13.76, 11.529, 14.661], [10.734, 5.405, 0.106], [8.276, 1.876, 4.828], [7.848, 14.606, 6.761], [13.616, 10.101, 2.366], [3.655, 12.217, 9.646], [6.821, 9.059, 10.763], [4.606, 3.403, 2.357], [6.915, 6.867, 3.163], [6.238, 3.922, 8.284], [12.503, 8.367, 11.989], [10.4, 12.961, 1.077], [5.78, 0.557, 11.296], [13.203, 3.385, 3.96], [0.999, 2.374, 0.665], [9.646, 6.206, 9.004], [1.084, 13.747, 3.089], [12.223, 9.019, 8.327], [7.49, 4.576, 14.276]], "Te": [[4.345, 0.804, 8.894], [11.231, 9.121, 14.485], [3.575, 4.781, 9.819], [0.576, 8.218, 5.737], [2.601, 13.911, 5.821], [9.517, 8.0, 2.594], [14.826, 3.656, 12.271], [13.146, 6.146, 3.019], [14.136, 14.165, 0.675], [7.792, 11.033, 12.636], [2.563, 8.909, 1.977], [2.023, 5.016, 0.624], [3.985, 4.756, 6.158], [12.863, 5.385, 6.732], [11.515, 11.726, 3.373], [4.148, 12.852, 1.911], [6.373, 11.635, 9.16], [8.996, 3.225, 7.258], [4.479, 12.972, 12.375], [1.631, 11.157, 13.857], [11.103, 8.835, 5.747], [7.519, 3.351, 10.811], [6.541, 12.739, 5.133], [10.896, 3.312, 13.015], [4.21, 2.233, 13.005], [9.756, 3.913, 2.451], [0.427, 2.711, 8.089], [13.577, 10.897, 11.085], [9.509, 14.729, 12.599], [4.463, 8.616, 12.323], [6.92, 7.714, 6.508], [5.481, 1.788, 4.563], [14.693, 7.867, 13.683], [8.354, 6.889, 12.384], [5.729, 6.495, 0.607], [13.684, 0.166, 4.432], [0.647, 14.348, 11.264], [14.741, 6.943, 9.82], [3.79, 8.507, 8.346], [12.453, 14.759, 12.27], [10.658, 14.166, 6.66], [6.95, 1.739, 0.361]]}}, "run_times": ["melt and quench on a learned NEP in LAMMPS, and an anneal on PET-MAD-S 1.6, 6 runs (98 to 102 atoms): 850 to 1,379 s each on 4 vCPUs (AMD EPYC).", "r²SCAN+rVV10 relaxation in VASP, 5 runs (98 to 102 atoms): 629 to 2,681 s each on 16 vCPUs (AMD EPYC, Intel Xeon).", "a step, with no result, 4 runs: 99 to 11,882 s each on 16 vCPUs (AMD EPYC).", "r²SCAN+rVV10 elastic constants in VASP, 5 runs (98 to 102 atoms): 1,056 to 1,646 s each on 16 vCPUs (AMD EPYC).", "HSE06 levels in VASP, 4 runs (98 to 102 atoms): 199 to 681 s each on 16 vCPUs (AMD EPYC, Intel Xeon).", "r²SCAN optical spectrum in VASP, 4 runs (98 to 102 atoms): 408 to 695 s each on 16 vCPUs (AMD EPYC, Intel Xeon)."]}